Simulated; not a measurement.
{"formula": "Mg3CuGe2", "space_group": "Pnma", "property": "relaxed structure and formation energy", "method": {"name": "r²SCAN", "program": "dft", "known_error": "On alloys and other crystals with few anions or none in our tests, it missed measured formation enthalpies by 0.05 eV per atom and volumes by 1.5% on average. Its competing phases and elements may have used any of our builds. Put on one zero, their energies agreed within 0.13 meV per atom in nine of ten, but about one magnetic run in fifty ended in another state."}, "notes": ["The hull is built from a list of measured and predicted phases of these elements, in the same method. Most of those were relaxed by a learned potential and then loosely by DFT, which in a few left the potential's cell as it was.", "In our tests the cohesive energies of 22 transition metals missed by 0.4 eV per atom on average, and a compound carries its elements' errors in proportion.", "The states at the Fermi level are averaged over about 0.1 eV.", "A label such as Mg1 counts that element's sites, in the structure's order.", "The formation energy is relative to hcp Mg, fcc Cu and diamond Ge.", "Our list of phases has no other structure of this formula, so none was compared."], "structure": {"cell": {"a": 10.51, "b": 3.998, "c": 10.71}, "sites": [["Mg", "4c", 0.0533, 0.25, 0.1155], ["Mg", "4c", 0.223, 0.25, 0.7915], ["Mg", "4c", 0.3749, 0.25, 0.0483], ["Cu", "4c", 0.1221, 0.25, 0.3637], ["Ge", "4c", 0.3099, 0.25, 0.488], ["Ge", "4c", 0.4903, 0.25, 0.8071]], "relaxed_in": "r²SCAN", "before_relaxation": {"source": "a guess, made by putting other elements into a known structure and scaling its cell", "space_group": "Pnma", "cell": {"a": 10.92, "b": 3.69, "c": 11.246}, "sites": [["Mg", "4c", 0.054, 0.25, 0.1249], ["Mg", "4c", 0.2089, 0.25, 0.7983], ["Mg", "4c", 0.3821, 0.25, 0.0536], ["Cu", "4c", 0.1317, 0.25, 0.3724], ["Ge", "4c", 0.3057, 0.25, 0.4859], ["Ge", "4c", 0.4739, 0.25, 0.8143]]}}, "values": {"formation_energy_eV_per_atom": -0.181, "energy_above_hull_meV_per_atom": 95, "cohesive_energy_eV_per_atom": 2.98, "band_gap_eV": 0.0, "states_at_fermi_level_per_eV_per_atom": 0.33, "unenhanced_sommerfeld_coefficient_mJ_per_K2_per_mol_of_atoms": 0.78, "density_g_per_cm3": 4.16, "volume_Å3_per_atom": 18.75, "magnetic_order": "none", "dimensions_of_bonding": 3, "is_polar": false, "nearest_neighbours_Å": {"Cu–Ge": 2.38, "Mg–Ge": 2.66, "Mg–Cu": 2.69}, "neighbours": {"Mg1": "1 Cu at 2.75 Å, 5 Ge (1 at 2.79, 2 at 2.82 and 2 at 2.90 Å) and 3 Mg (2 at 3.37 and 1 at 3.46 Å)", "Mg2": "5 Ge (4 at 2.66 to 2.92 and 1 at 3.38 Å), 2 Cu at 2.69 Å and 3 Mg (1 at 3.18 and 2 at 3.44 Å)", "Mg3": "3 Cu (1 at 2.76 and 2 at 2.81 Å), 5 Ge (1 at 2.85, 2 at 2.86 and 2 at 2.90 Å) and 6 Mg (1 at 3.18, 2 at 3.44 and 3 at 3.46 Å)", "Cu": "3 Ge (1 at 2.38 and 2 at 2.40 Å) and 6 Mg at 2.69 to 2.81 Å", "Ge1": "1 Cu at 2.38 Å and 8 Mg (7 at 2.79 to 2.92 and 1 at 3.38 Å)", "Ge2": "2 Cu at 2.40 Å (113° apart) and 7 Mg at 2.66 to 2.90 Å"}, "shortest_distances_of_other_pairs_Å": {"Ge–Ge": 3.91, "Cu–Cu": 4.0}, "lowest_mixture_of_other_formulas": [{"formula": "Mg2Ge", "space_group": "Fm-3m", "share_of_atoms": 0.583, "formation_energy_eV_per_atom": -0.351, "structure_is_from": "the Materials Project"}, {"formula": "Mg2Cu3Ge", "space_group": "P6_3/mmc", "share_of_atoms": 0.333, "formation_energy_eV_per_atom": -0.211, "structure_is_from": "the Materials Project"}, {"formula": "Ge", "share_of_atoms": 0.083}], "energy_above_that_mixture_meV_per_atom": 95}, "notes_on_the_results": {"notes": ["DFT reaches this structure both by itself and after a learned potential has taken the relaxation's first steps. No distortion of lower symmetry was looked for, except any that an order of spins or orbitals brings, so the crystal may be unstable against one.", "No lower state came from starting with parallel or opposed spins."]}, "run_times": {"relaxation_and_ground_state": ["The learned potential PET-MAD, first guess at the structure, which DFT may not use (24 atoms): 15 s on 4 vCPUs (AMD EPYC).", "r²SCAN single point, 3 runs (24 atoms): from 44 s to 65 s (both of those: 24 k-points, spin-polarised) on 4 vCPUs (Intel Xeon), summing to 2.6 min.", "r²SCAN single point, 11 runs: from 17 s (24 atoms, 84 k-points, spin-polarised, light settings) to 2.1 min (48 atoms, 54 k-points, spin-polarised, light settings) on 16 vCPUs (Intel Xeon), summing to 7.7 min.", "r²SCAN relaxation, 4 runs (24 atoms): from 12 s (32 k-points, 2 steps) to 44 s (90 k-points, 6 steps) on 16 vCPUs (Intel Xeon), summing to 1.9 min.", "r²SCAN single point with band energies (24 atoms, 96 k-points, bands at 117 k-points): 44 s on 16 vCPUs (Intel Xeon).", "Together these used 2.9 vCPU-hours."]}}